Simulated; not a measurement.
{"formula": "La3Co4Sn4", "space_group": "I-43m", "property": "magnetic ground state among collinear orders", "method": {"name": "r²SCAN", "program": "dft", "known_error": "On metals of V to Ni other than oxides and halides in our tests, it told rightly whether a magnet has a net moment or is an antiferromagnet in 82 of 96, made strong magnets' net moments 14% too large on average, and gave moments to 13 of 22 that have no magnetic order. Its competing phases and elements may have used any of our builds. Put on one zero, their energies agreed within 0.13 meV per atom in nine of ten, but about one magnetic run in fifty ended in another state."}, "notes": ["The moments are spins alone, and a site's is that within a sphere whose radius is about 0.4 of its atom's shortest bond.", "The values with spin–orbit coupling rest on a further run, with no atom moved and the spins started along c. All the others leave it out.", "r²SCAN puts the magnetic metals Cr, Fe and Co too low in energy beside many of their compounds, so one that has been made can seem unstable, most of all where that element is among its competing phases.", "Plain r²SCAN's moments in the antiferromagnetic metals that we tested were about right where the measured ones are large, but 1 to 2 μB too high where those are about 2 μB or less. Plain r²SCAN also gives moments, small or large, to many metals that have no magnetic order."], "caution": "Some of these results are doubtful; see the notes after them.", "values": {"magnetic_order": "antiferromagnetic", "kind_of_order_is_decided_in_this_method": false, "net_moment_μB_per_formula_unit": 0.0, "site_moments_μB": {"Co": [1.46, -1.46]}, "with_spin_orbit": {"sizes_of_spin_moments_μB": {"Co": 1.46}}, "without_it_on_the_same_k_points": {"sizes_of_spin_moments_μB": {"Co": 1.46}}, "list_of_orders": [{"order": "spins opposed in none of the Co–Co pairs at 2.60 Å and all at 4.90 Å", "energy_meV_per_magnetic_atom": -63}, {"order": "the ground state's order (spins opposed in 2/3 of the Co–Co pairs at 2.60 Å and 1/3 at 4.90 Å)", "energy_meV_per_magnetic_atom": -58}, {"order": "spins opposed in half of the Co–Co pairs at 2.60 Å and half at 4.90 Å", "energy_meV_per_magnetic_atom": -55}, {"order": "spins opposed in none of the Co–Co pairs at 2.60 Å and half at 4.90 Å", "energy_meV_per_magnetic_atom": -51}, {"order": "parallel spins (1.1 μB on Co)", "energy_meV_per_magnetic_atom": 0}]}, "structure": {"cell": {"a": 7.881}, "sites": [["La", "6b", 0, 0.5, 0.5], ["Co", "8c", 0.1166, 0.1166, 0.1166], ["Sn", "8c", 0.3014, 0.3014, 0.3014]], "relaxed_in": "r²SCAN", "starting_structure": "a calculated one from the Alexandria database"}, "ground_state": {"method": "r²SCAN", "program": "dft", "energy_above_hull_meV_per_atom": 170}, "notes_on_the_results": {"notes": ["By their coarse meshes of k-points, the list's energies can be several meV off.", "The magnetic order is undecided, since the lowest states are too close to rank with confidence. One of them has a net moment of 1.2 μB per formula unit, and the values are for another. Spins are opposed in 2/3 of the Co–Co pairs at 2.60 Å. The spins form (100) layers 1.8 to 2.1 Å apart, two up and two down.", "This is the lowest state found from eight collinear starts. The list's distances and energies, per Co, are from rougher runs with fewer k-points, on the structure relaxed from parallel spins. With the two compared states relaxed and with the full k-points, this state lies 68 meV per Co below parallel spins. The order that is lowest in the list ends 0.6 meV per Co above this one. The list leaves out further states, from −49 up.", "In its magnetic order, a distortion strains the crystal by up to 0.5% and shifts atoms by up to 0.05 Å, which is averaged out in the structure that is given."]}}